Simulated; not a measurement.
{"what": "The passage of one Ar atom from the gas through monolayer h-BN with a four-atom hole (one N and its three neighbours) whose 6 rim atoms each carry one H.", "series": ["Gases through monolayer h-BN with a four-atom hole (one N and its three neighbours) whose 6 rim atoms each carry one H (the gas changes)", "Ar through openings in monolayer h-BN (the opening changes)"], "method": "Plane-wave PAW DFT in VASP 6.6.1, with Gaussian smearing of 0.01 eV, and a correction of the energy for the cell's dipole. Structures, and every value that names no other method, are from r²SCAN+rVV10 on Γ alone, at its own lattice constant. Structures, paths and vibrations are on quicker settings (450 eV, coarser grids and softer datasets), and the values under energies are single points at 500 eV. At each minimum and top the next lower total moment was tried too. So was the next higher, if the free guest and the empty sheet have that much, if moments were opposed, or if the gap for turning a spin was under 1.2 eV. Where a low-lying state had two or more unpaired electrons on separate atoms, one start with those opposed was tried as well. The values of HSE06+D3(BJ), rev-vdW-DF2, RPBE+D3(0) are single points at those structures, from r²SCAN+rVV10's lowest spin state and any of another total within 0.4 eV, and not their own minima or saddles. D3 is added by the library dftd3, with no three-body term. The periodic cell is neutral, with one guest, and the sheet free-standing, with no substrate or field. Spin is collinear, with no spin–orbit coupling. Energies are static, with no zero-point or thermal terms, except where they say so.", "search": "The learned potential PET-MAD-S 1.6 proposed the structures. It relaxed the gas from 36 random places and turns within the sheet, each at a fixed height and within 2.7 Å of the defect's middle, and from ten above it. From 1 of the lowest of those in which the gas and the sheet stayed whole, it pulled the gas out to both sides, which gave 1 whole way through. r²SCAN+rVV10 followed the lowest from end to end, by our own optimiser: each image was relaxed across the path, with a spring to its proposed place, and the saddles of any highest humps were then converged with no spring. A saddle's order was tested only in the gas's own vibrations. Minima were relaxed in r²SCAN+rVV10 with every atom free and the cell fixed. No way was tried on which the gas comes out in pieces or changes atoms with the sheet, and reactions weren't searched for, so a lower route or minimum may exist.", "lab_check": "This kind missed four of its five marks against measurements, in r²SCAN+rVV10, one of them only for want of two rates. The barriers out of bilayer silica's cage for Ar, Kr and Xe are 1% under, 11% over and 22% over those that we infer from release temperatures on Ru (Zhong et al., Adv. Funct. Mater. 29, 1806583), so their rise from Ar to Xe is 57% too steep. Ten wells on graphene are 19% deeper in all than values scaled from graphite's, and neon's twice as deep. Three wells' heights are within 4%. Of twelve measured limits on rates through perfect sheets, ten are met, and for two we have no rate. We found no measured barrier for a known vacancy, boundary or hole, so those are unchecked.", "known_errors": "The search can miss a lower path or minimum. Eight random cases were searched again, harder and from another seed: seven gave the same within 2 meV, and one a top 16% higher. In cells 1.8 times as large, three cases on graphene and h-BN had tops and wells within 7%. The other functionals are at the main one's lattice constant, so part of their spread is strain. In graphene and h-BN, RPBE gains about 0.8 eV for each Å by which the sheet's bonds lengthen in all, which can be most of a low barrier, and rev-vdW-DF2 a third of that. On the chalcogenides that turns the relaxations' noise into up to 0.01 eV, or all of helium's well. ", "definitions": "Energies count from the free, relaxed gas and the empty sheet, unless they say otherwise. The path runs from above the sheet to below it. A height is that of the gas's centre of mass over the sheet's middle plane, as that lies about the opening. A well is a minimum in which the gas is whole, and none of its atoms lies within 1.2 times their covalent radii's sum of one of the sheet's. A minimum that fails that test counts as bonded, but for a noble gas's. The energy that is simply called the well's is that of the lowest before the path's first hump, or where the faces are alike, of any deeper one after its last, whose mirror image would come first. One within the opening is any between the first and last humps, and can lie outside the sheet. The contacts are the shortest, and the tightest for the atoms' covalent radii, and needn't be whole shells. An element's widening is the mean move, away from the gas and within the sheet's plane, of its atom that is nearest to the gas and any up to 0.3 Å further.", "empty_sheet": {"cell": "B33N35H6", "lattice_constant_A": 2.498, "faces_are_alike": true, "widest_straight_channel_radius_to_the_nuclei_A": 1.78, "buckling_A": 1.87, "cell_moment_muB": 0, "gap_between_the_cells_levels_at_Γ_eV": {"r²SCAN+rVV10": 4.97, "HSE06+D3(BJ)": 5.49}, "about": "It was relaxed from the lowest form that an earlier search, in our DFT code, had found from starts near the plain cut. One whose atoms have hopped to other sites could be lower.", "largest_move_as_the_opening_relaxed_A": 1.53}, "free_gas": {"moment_muB": 0}, "energies": {"top_over_the_free_gas_eV": {"r²SCAN+rVV10": 1.68, "HSE06+D3(BJ)": 1.81, "rev-vdW-DF2": 1.67, "RPBE+D3(0)": 1.72}, "well_over_the_free_gas_eV": {"r²SCAN+rVV10": -0.128, "HSE06+D3(BJ)": -0.12, "rev-vdW-DF2": -0.113, "RPBE+D3(0)": -0.109}, "top_over_the_well_eV": {"r²SCAN+rVV10": 1.81, "HSE06+D3(BJ)": 1.93, "rev-vdW-DF2": 1.78, "RPBE+D3(0)": 1.82}}, "agreement": {"top_over_the_free_gas": "The 4 functionals span 0.14 eV (8% of r²SCAN+rVV10's value), and agree on the sign.", "well_over_the_free_gas": "The 4 functionals span 0.019 eV (15% of r²SCAN+rVV10's value), and agree on the sign."}, "the_gas's_vibrations_per_cm": {"about": "Harmonic, with the sheet held still, and negative where imaginary. Those under about 100 are within the noise.", "at_the_top": [228, 251], "along_the_path": -88}, "what_zero_point_energy_would_add_to_the_top_eV": 0.03, "rates": {"about": "Passages a second through one opening, from the gas at 1 bar, by harmonic transition-state theory with no tunnelling: the prefactor times exp(−top/kT). The prefactor has the ideal gas's free energy, and its vibrations and zero-point energy, free and at the top, with the sheet held still and soft or imaginary modes taken as at least 50 cm⁻¹. It counts one saddle, however many alike there are, and assumes that the opening is empty, so it's rough, by a factor of ten or more. A method whose rate would exceed that at which the gas arrives at the channel is left out.", "at_25_C": {"the_gas's_entropy_J_per_mol_K": 155, "log10_of_arrivals_per_s": 8.4, "log10_of_the_prefactor_per_s": 5.6, "log10_of_the_rate_per_s": {"r²SCAN+rVV10": -22.8, "HSE06+D3(BJ)": -25.0, "rev-vdW-DF2": -22.6, "RPBE+D3(0)": -23.5}, "spread_in_decades": 2.4}, "at_400_C": {"the_gas's_entropy_J_per_mol_K": 172, "log10_of_arrivals_per_s": 8.2, "log10_of_the_prefactor_per_s": 5.8, "log10_of_the_rate_per_s": {"r²SCAN+rVV10": -6.7, "HSE06+D3(BJ)": -7.7, "rev-vdW-DF2": -6.7, "RPBE+D3(0)": -7.0}, "spread_in_decades": 1.0}}, "well_before_the_top": {"height_A": 2.53, "from_the_axis_A": 1.49, "closest_contacts_A": ["Ar to H 2.84", "Ar to H 2.93", "Ar to B 3.56"], "bader_charge_e": 0.0, "largest_move_of_a_sheet_atom_A": 0.03, "cell_moment_muB": 0, "gap_between_the_cells_levels_at_Γ_eV": {"r²SCAN+rVV10": 5.01, "HSE06+D3(BJ)": 5.52}}, "top_of_the_path": {"from_the_axis_A": 0.14, "closest_contacts_A": ["Ar to H 2.16", "Ar to H 2.19", "Ar to H 2.26", "Ar to H 2.34", "Ar to N 2.77", "Ar to N 2.81"], "bader_charge_e": -0.01, "widening_A": {"H": 0.16, "N": 0.12}, "largest_move_of_a_sheet_atom_A": 1.34, "cell_moment_muB": 0, "gap_between_the_cells_levels_at_Γ_eV": {"r²SCAN+rVV10": 5.03, "HSE06+D3(BJ)": 5.51}, "energy_of_deforming_the_sheet_alone_eV": 0.71}, "path": {"about": "In r²SCAN+rVV10 on the quicker settings, with the smearing's entropy. Here energies count from the first image, in which the gas is already near the sheet, at about -0.03 eV from the free gas. The images include the saddles that were climbed. The others are only roughly relaxed, on springs, and can lie a few per cent over those. Of two humps that mirror each other only one was climbed.", "images_eV": [0.0, -0.02, -0.05, -0.09, -0.09, -0.06, 0.14, 0.59, 1.18, 1.63, 1.69, 1.31, 0.75, 0.36, 0.07, -0.07, -0.09, -0.09, -0.05, -0.02, 0.0], "saddles": [{"eV": 1.69}]}, "structures": {"about": "Cartesian positions in Å, from r²SCAN+rVV10, of the guest and then of 24 of the sheet's atoms about its way.", "cell": [[14.99, 0.0, 0.0], [-7.495, 12.982, 0.0], [0.0, 0.0, 14.0]], "empty": ["B -2.49 2.89 -0.25", "N -1.26 2.26 -0.65", "B 1.25 -3.62 0.21", "N 1.31 -2.20 0.04", "N 2.56 -0.04 -0.02", "B 0.00 2.96 -0.66", "N 1.26 2.32 -0.93", "N 0.00 4.36 -0.33", "B 2.53 -1.46 0.01", "B 3.76 0.72 -0.21", "B 2.51 2.92 -0.55", "N 3.74 2.17 -0.38", "B -3.75 0.71 0.25", "N -2.59 -0.04 0.66", "N -3.71 2.14 0.00", "B -1.27 -3.64 0.55", "B -2.56 -1.48 0.67", "N -1.39 -2.25 0.94", "H -0.58 -1.80 1.33", "H -1.76 0.47 0.91", "H -1.29 1.28 -0.89", "H 1.27 1.39 -1.31", "H 1.70 0.47 0.15", "H 0.45 -1.71 -0.14"], "well_before_the_top": ["Ar 0.34 1.45 2.52", "B -2.49 2.89 -0.26", "N -1.26 2.27 -0.68", "B 1.25 -3.62 0.20", "N 1.31 -2.20 0.02", "N 2.56 -0.04 -0.05", "B 0.00 2.96 -0.68", "N 1.26 2.33 -0.95", "N 0.00 4.36 -0.33", "B 2.53 -1.46 -0.01", "B 3.76 0.72 -0.21", "B 2.51 2.92 -0.55", "N 3.74 2.17 -0.38", "B -3.75 0.71 0.24", "N -2.59 -0.04 0.64", "N -3.71 2.14 -0.01", "B -1.27 -3.64 0.55", "B -2.56 -1.47 0.66", "N -1.38 -2.25 0.93", "H -0.57 -1.79 1.31", "H -1.75 0.47 0.88", "H -1.29 1.29 -0.92", "H 1.27 1.40 -1.34", "H 1.70 0.46 0.12", "H 0.45 -1.71 -0.16"], "top_of_the_path": ["Ar -0.10 0.11 0.38", "B -2.50 2.90 -0.39", "N -1.30 2.31 -0.90", "B 1.31 -3.63 0.63", "N 1.49 -2.24 0.93", "N 2.73 -0.02 0.56", "B 0.00 2.95 -0.81", "N 1.28 2.30 -0.93", "N 0.01 4.36 -0.49", "B 2.65 -1.46 0.56", "B 3.81 0.72 0.00", "B 2.52 2.90 -0.52", "N 3.74 2.15 -0.27", "B -3.81 0.71 0.23", "N -2.81 -0.05 0.92", "N -3.71 2.14 -0.07", "B -1.31 -3.64 0.72", "B -2.70 -1.49 0.82", "N -1.56 -2.30 1.22", "H -0.88 -1.87 1.83", "H -2.09 0.48 1.38", "H -1.35 1.34 -1.17", "H 1.32 1.32 -1.17", "H 1.98 0.53 0.93", "H 0.68 -1.74 1.19"]}, "run_times": ["r²SCAN+rVV10 relaxations of the perfect sheet's unit in VASP, at eight lattice constants (2 atoms): 412 s on 8 vCPUs (AMD EPYC).", "r²SCAN+rVV10 relaxation in VASP, with any trials of other spin states, 5 runs (74 to 75 atoms): 280 to 2,532 s each on 16 vCPUs (AMD EPYC, Intel Xeon).", "a search for resting places and paths, by the learned potential PET-MAD-S 1.6 (75 atoms): 391 s on 8 vCPUs (AMD EPYC).", "r²SCAN+rVV10 relaxation of one image across its path, in VASP, 21 runs (75 atoms): 141 to 494 s each on 16 vCPUs (AMD EPYC, Intel Xeon).", "r²SCAN+rVV10 search for a saddle in VASP, with the guest's vibrations and any trials of other spin states there (75 atoms): 2,179 s on 16 vCPUs (AMD EPYC).", "single points in VASP, with any trials of other spin states, by r²SCAN+rVV10, rev-vdW-DF2, RPBE+D3(0), 3 runs (74 to 75 atoms): 448 to 599 s each on 16 vCPUs (AMD EPYC).", "single points in VASP, with any trials of other spin states, by r²SCAN+rVV10, HSE06+D3(BJ), 3 runs (74 to 75 atoms): 241 to 251 s each on 32 vCPUs (AMD EPYC, Intel Xeon).", "single points in VASP, with any trials of other spin states, by r²SCAN+rVV10 (74 atoms): 210 s on 16 vCPUs (AMD EPYC).", "single points in VASP, with any trials of other spin states, by r²SCAN+rVV10, rev-vdW-DF2, RPBE+D3(0) (1 atoms): 133 s on 8 vCPUs (Intel Xeon).", "single points in VASP, with any trials of other spin states, by r²SCAN+rVV10, HSE06+D3(BJ) (1 atoms): 125 s on 8 vCPUs (AMD EPYC).", "single points in VASP, with any trials of other spin states, by r²SCAN+rVV10 (1 atoms): 88 s on 8 vCPUs (AMD EPYC)."]}